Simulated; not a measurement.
{"formula": "Ag2MgSnSe4", "space_group": "I-42m", "property": "band gap under pressure", "method": {"name": "r²SCAN+rVV10, from cells of slightly less and more volume with the shape and atoms relaxed, at 0 K", "program": "dft", "known_error": "In our tests of r²SCAN on nine mostly stiff crystals without moments, the gap's dE/d ln V was on average 1.0 eV from the measured one and its dE/dP 7 meV per GPa, though a soft crystal's error per GPa can be many times that."}, "notes": ["The slopes leave out spin–orbit coupling, which can change them.", "The remaining notes are on the crystal's structure and ground state.", "r²SCAN+rVV10 puts Cu's and Ag's filled d levels too high, so such a compound's gap is typically 0.6 to 1.1 eV too narrow, and can close."], "caution": "The crystal's structure or ground state is in some doubt; see the notes after the results.", "values": {"gap_slope_with_pressure_meV_per_GPa": 23.0, "gap_slope_with_log_volume_eV": -1.2, "least_direct_gap_slope_with_log_volume_eV": -1.2, "hydrostatic_bulk_modulus_GPa": 52.1}, "structure": {"cell": {"a": 5.906, "c": 12.373}, "sites": [["Ag", "4d", 0, 0.5, 0.25], ["Mg", "2a", 0, 0, 0], ["Sn", "2b", 0, 0, 0.5], ["Se", "8i", 0.2475, 0.2475, 0.3788]], "relaxed_in": "r²SCAN+rVV10", "starting_structure": "a calculated one, made by putting other elements into a structure from the Materials Project or the Crystallography Open Database and relaxing it with the learned potential PET-OMat"}, "ground_state": {"method": "r²SCAN+rVV10", "program": "dft", "energy_above_hull_meV_per_atom": 32, "band_gap_eV": 0.44, "band_gap_with_spin_orbit_eV": 0.39, "magnetic_order": "none"}, "notes_on_the_results": {"notes": ["With 2% less and more volume (steps of 0.02 in ln V), and the shape and atoms relaxed, the pressure changes by +1.09 and −0.99 GPa, which is a bulk modulus of 52.1 GPa. Each 1% of volume changes a by 0.36% and c by 0.27%.", "The r²SCAN+rVV10 gap changes by +25 meV when squeezed and by −22 meV when stretched, so dE/d ln V is −1.20 eV and dE/dP is 23.0 meV per GPa.", "The gap stays direct, so the least direct gap has nearly the same slope.", "The remaining notes are on the crystal's structure and ground state.", "Another structure of this formula, one from Alexandria in space group I-4, lies 13 meV per atom below the crystal."]}, "run_times": {"this_property": ["r²SCAN+rVV10 relaxation in a fixed cell, 5 runs (8 atoms, 200 k-points): from 7 s (1 step) to 15 s (3 steps) on 16 vCPUs (AMD EPYC), summing to 56 s.", "r²SCAN+rVV10 single point with band energies, 3 runs (8 atoms, 147 k-points): from 19 s to 21 s (both of those: bands at 37 k-points) on 4 vCPUs (AMD EPYC), summing to 59 s.", "Together these used 19 vCPU-minutes."]}}